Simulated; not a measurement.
{"formula": "BaP2TeO8", "space_group": "R32", "property": "orbital make-up of the electronic states", "method": {"name": "r²SCAN, with Löwdin's projections of the states", "program": "our DFT code", "known_error": "In our tests on 61 crystals, our DFT code and VASP agreed within 0.05 eV on a centre and 1 point on a share nine times in ten, but another choice of orbitals often changes a share by 10 to 60% of itself, and typically moves a centre by 0.1 eV, or by 0.3 for an early metal's d and 0.7 for a metal's p."}, "notes": ["Our DFT code projects the states on free atoms' orbitals, made orthogonal by Löwdin's method, and our own script averages over energy, so counts and shares are approximate.", "A shell's centre is the mean energy of the middle 80% of its filled states, over all its element's atoms, and its marks are the means around their 10% and 90% points. Its count includes its share of the bonds, so a formally empty shell has one too.", "What a shell has below the lowest energy that is counted, as in the 2s bands of N, O and F, is left out, so its count can be short.", "Energies are from the valence-band top, and states are counted down to −12 eV, or −17 for Ba 5p and Te 5s. A shell may have gaps between its marks, so its centre is a mean and needn't be a level. Weight in a distant band can pull a mark far out, and the centre too.", "The shares of the highest filled and the lowest empty state are means over any states that are degenerate with them. Those within 0.3 eV can differ, since a flatter band nearby can outweigh that state.", "The rest of the states lies in shells that aren't named, such as most elements' outer s, or in no orbital, as between the atoms. Most metals' empty p shells aren't projected on, so their neighbours' counts and shares take in part of that weight.", "The empty d shell of Ba is projected on for the shares, and not for the counts.", "The d shell of Ba is wide enough to take in part of the neighbours' states, so its weight in the filled states can be too high.", "These states are calculated without spin–orbit coupling, which would split Ba 5p and Te 5p.", "The remaining notes are on the crystal's structure and ground state.", "The gap in r²SCAN is typically 20 to 30% too narrow, by our tests.", "With spin–orbit coupling a gap in r²SCAN is usually too narrow, so it needn't be nearer the real one than the gap without."], "structure": {"cell": {"a": 4.898, "c": 23.916}, "sites": [["Ba", "3a", 0, 0, 0], ["P", "6c", 0, 0, 0.2465], ["Te", "3b", 0, 0, 0.5], ["O", "6c", 0, 0, 0.3098], ["O", "18f", 0.0156, 0.3064, 0.2251]], "relaxed_in": "r²SCAN", "starting_structure": "a calculated one from the Alexandria database"}, "values": {"filled_shells": {"Ba 5p": {"electrons_per_atom": 6.0, "centre_eV": -10.75, "lower_mark_eV": -10.9, "upper_mark_eV": -10.2}, "P 3p": {"electrons_per_atom": 1.1, "centre_eV": -5.36, "lower_mark_eV": -7.6, "upper_mark_eV": -3.0}, "Te 5s": {"electrons_per_atom": 1.8, "centre_eV": -8.66, "lower_mark_eV": -12.2, "upper_mark_eV": -0.1}, "Te 5p": {"electrons_per_atom": 1.6, "centre_eV": -6.39, "lower_mark_eV": -8.6, "upper_mark_eV": -3.0}, "O 2p": {"electrons_per_atom": 5.0, "centre_eV": -3.19, "lower_mark_eV": -7.0, "upper_mark_eV": -0.9}}, "shares_within_0.3_eV_of_the_valence_band_top_percent": {"O 2p": 76, "Te 5s": 18, "Ba 5d": 1, "P 3p": 1, "the rest": 4}, "shares_within_0.3_eV_of_the_conduction_band_bottom_percent": {"Te 5p": 61, "O 2p": 21, "Ba 5d": 2, "P 3p": 2, "the rest": 14}, "shares_of_the_highest_filled_state_percent": {"O 2p": 79, "Te 5s": 17, "P 3p": 1, "the rest": 3}, "shares_of_the_lowest_empty_state_percent": {"Te 5p": 62, "O 2p": 17, "Ba 5d": 5, "P 3p": 4, "the rest": 13}}, "ground_state": {"method": "r²SCAN", "program": "our DFT code", "energy_above_hull_meV_per_atom": 79, "magnetic_order": "none"}, "notes_on_the_results": {"notes": ["The highest energy at which Ba 5p holds most of the states is −10.60 eV, and the next band begins 1.50 eV above that."]}, "run_times": {"this_property": ["Our DFT code, r²SCAN single point with density of states, 2 runs (12 atoms, 6×6×6 k-mesh, 13×13×13 k-mesh for the density of states): 22 to 24 s each on 16 vCPUs (AMD EPYC).", "Of these, the runs added for the analysis of the shells (methods run: r²SCAN) used 6.4 vCPU-minutes.", "Of these, the runs added for the analysis of the band edges (methods run: r²SCAN) used 5.9 vCPU-minutes.", "A calculation may also rest on runs that weren't added for it."]}}